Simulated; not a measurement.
{"material": "amorphous Mg₀.₆P₀.₄O₁.₆ on monolayer WS₂", "family": "amorphous insulators on monolayer channels", "design": {"channel": "WS2", "host": "Mg", "guest": "P", "share": 0.4, "nitrogen": 0}, "what": "one cell of amorphous Mg₀.₆P₀.₄O₁.₆", "formula": "Mg27O72P18", "method": "Quenched from the melt with the learned potential PET-MAD, which also gave the vibrations, and relaxed with its cell in r²SCAN (our DFT code). The gap with vibrations is from one snapshot, so its difference from the gap at rest is noisy. A gap is at Γ. It passes over one filled level for every 20 anions, and up to as many empty ones that are spread over fewer than ten atoms. The optical permittivity is from r²SCAN in VASP.", "check_against_measurements": {"summary": "This method failed its check, against 20 barriers for holes by photoemission on MoS₂ and WS₂ of one or more layers. A change of insulator was 1.31 eV off (root mean square), where 0.5 was allowed and predicting no change gives 1.28. The values were 1.0 eV off, and the worst, one each of TiO₂ and ZnO, 2.5 eV. Three changes of channel on silica were 0.95 eV off, against 0.57. Six conduction edges by internal photoemission were from 0.4 eV too low to 1.4 eV too high. These figures are from before hydrogen was tethered to the anions in the melt. The channel's gap, which the barrier for electrons subtracts, is unchecked, as are the density, the permittivity and the bonds.", "properties": {}}, "caveats": ["By our own rule, a cell is partly crystallised if its cations' strongest Bragg peak is over half a perfect crystal's. Glassy ones have 0.15 to 0.4 of it, and some lie between.", "The hybrid's gaps of these glasses can miss those of real films by about 2 eV either way. Silica's is 9.9 eV against a measured 8.9 (Afanas'ev and Stesmans, 2000)."], "quench_ps": 15.0, "partly_crystallised": false, "density_g_cm3": 2.54, "optical_permittivity_zz": 2.303, "gap_ev": {"r2scan": 5.0, "hse06": 6.115, "dielectric_dependent_pbe0": 8.739, "dielectric_dependent_pbe0_with_vibrations": 8.439}, "cations": {"Mg": {"anions_around": 4.667, "median_bond_angstrom": 2.025}, "P": {"anions_around": 4.0, "median_bond_angstrom": 1.534}}, "largest_force_left_ev_angstrom": 0.061, "structure_from_learned_potential": {"lattice_angstrom": [[11.561, 0.0, 0.0], [0.0, 11.561, 0.0], [0.0, 0.0, 11.561]], "sites_fractional": [["O", 0.7755, 0.1308, 0.3828], ["O", 0.9669, 0.7009, 0.6993], ["O", 0.5982, 0.7237, 0.71], ["O", 0.0376, 0.7638, 0.9031], ["Mg", 0.1123, 0.2642, 0.3451], ["Mg", 0.0904, 0.4665, 0.9679], ["Mg", 0.4288, 0.8671, 0.9954], ["Mg", 0.708, 0.2147, 0.2504], ["O", 0.1805, 0.1066, 0.2725], ["O", 0.8226, 0.1412, 0.6868], ["O", 0.0465, 0.0202, 0.0756], ["Mg", 0.1236, 0.1802, 0.0508], ["P", 0.3054, 0.474, 0.3939], ["O", 0.8803, 0.5483, 0.5061], ["Mg", 0.1099, 0.899, 0.9756], ["P", 0.8289, 0.1281, 0.8209], ["Mg", 0.6574, 0.1568, 0.5102], ["O", 0.0622, 0.482, 0.1433], ["O", 0.7683, 0.8478, 0.6546], ["Mg", 0.7251, 0.4732, 0.2084], ["O", 0.7837, 0.6211, 0.3293], ["Mg", 0.8338, 0.3812, 0.4586], ["O", 0.3636, 0.8226, 0.2514], ["Mg", 0.4771, 0.3374, 0.0984], ["O", 0.9999, 0.637, 0.3422], ["O", 0.2487, 0.5605, 0.9542], ["Mg", 0.2909, 0.585, 0.7895], ["P", 0.2601, 0.7957, 0.177], ["O", 0.1423, 0.8131, 0.2292], ["O", 0.5651, 0.5319, 0.8647], ["O", 0.9733, 0.3932, 0.3277], ["O", 0.4323, 0.9168, 0.5685], ["O", 0.3595, 0.202, 0.8273], ["Mg", 0.9151, 0.5246, 0.6777], ["O", 0.4067, 0.4974, 0.0894], ["O", 0.6287, 0.7671, 0.3918], ["O", 0.8054, 0.8903, 0.0529], ["O", 0.4221, 0.6891, 0.9985], ["O", 0.1199, 0.309, 0.9415], ["Mg", 0.74, 0.8664, 0.4769], ["P", 0.4751, 0.1615, 0.2882], ["P", 0.672, 0.4628, 0.8311], ["O", 0.5197, 0.1139, 0.638], ["P", 0.0628, 0.0412, 0.7679], ["O", 0.6847, 0.7038, 0.0379], ["O", 0.2138, 0.4072, 0.3245], ["O", 0.6899, 0.3133, 0.5502], ["O", 0.6176, 0.5642, 0.4675], ["P", 0.7028, 0.8275, 0.0041], ["O", 0.8498, 0.2492, 0.8678], ["P", 0.3531, 0.438, 0.6335], ["Mg", 0.5015, 0.2465, 0.7404], ["P", 0.2506, 0.0841, 0.3835], ["O", 0.4064, 0.2518, 0.226], ["O", 0.7174, 0.3654, 0.3293], ["O", 0.8778, 0.9752, 0.486], ["O", 0.5964, 0.595, 0.2491], ["O", 0.7705, 0.4658, 0.9162], ["P", 0.8932, 0.0711, 0.3977], ["Mg", 0.581, 0.5786, 0.6363], ["O", 0.9436, 0.0513, 0.8448], ["P", 0.8941, 0.6417, 0.4148], ["O", 0.406, 0.559, 0.6578], ["Mg", 0.8794, 0.0381, 0.1032], ["O", 0.6287, 0.4054, 0.0883], ["O", 0.0281, 0.553, 0.8318], ["O", 0.0396, 0.2657, 0.1768], ["O", 0.6348, 0.3344, 0.8042], ["P", 0.0548, 0.683, 0.8005], ["O", 0.9199, 0.3611, 0.6194], ["O", 0.6289, 0.9854, 0.5178], ["O", 0.2669, 0.8567, 0.0586], ["Mg", 0.773, 0.3158, 0.6921], ["Mg", 0.5784, 0.5687, 0.0362], ["O", 0.2751, 0.6006, 0.3772], ["O", 0.5409, 0.2093, 0.3926], ["Mg", 0.6268, 0.0815, 0.0265], ["O", 0.9286, 0.0212, 0.2794], ["O", 0.4493, 0.3518, 0.6179], ["O", 0.3874, 0.0658, 0.3431], ["O", 0.8752, 0.7603, 0.4678], ["O", 0.0346, 0.9639, 0.668], ["Mg", 0.1355, 0.5681, 0.2764], ["Mg", 0.9743, 0.2058, 0.6079], ["P", 0.6706, 0.8261, 0.7382], ["Mg", 0.3774, 0.883, 0.411], ["Mg", 0.7709, 0.3188, 0.0114], ["Mg", 0.2019, 0.2706, 0.8071], ["O", 0.2876, 0.1458, 0.0268], ["O", 0.7213, 0.8257, 0.8623], ["O", 0.269, 0.4425, 0.5279], ["P", 0.3376, 0.598, 0.0441], ["Mg", 0.0836, 0.9733, 0.2327], ["O", 0.0915, 0.164, 0.7223], ["O", 0.8661, 0.3985, 0.1345], ["Mg", 0.5811, 0.3797, 0.4345], ["O", 0.4972, 0.1992, 0.9904], ["O", 0.5934, 0.9022, 0.0232], ["O", 0.5836, 0.933, 0.7291], ["O", 0.4221, 0.0123, 0.9173], ["O", 0.1539, 0.0009, 0.8502], ["Mg", 0.9365, 0.8448, 0.6098], ["P", 0.9829, 0.3849, 0.1947], ["O", 0.7625, 0.1632, 0.0984], ["O", 0.5632, 0.1001, 0.2117], ["O", 0.2623, 0.656, 0.1468], ["P", 0.386, 0.1361, 0.9428], ["O", 0.7231, 0.5056, 0.7116], ["O", 0.2345, 0.1877, 0.4596], ["P", 0.6444, 0.6406, 0.3614], ["P", 0.5336, 0.9862, 0.6106], ["O", 0.2721, 0.4163, 0.7372], ["O", 0.1779, 0.6946, 0.7531], ["O", 0.429, 0.4396, 0.3824], ["O", 0.227, 0.9626, 0.4263], ["O", 0.9827, 0.1621, 0.4408], ["O", 0.727, 0.0688, 0.8753]]}, "structure_after_r2scan": {"lattice_angstrom": [[11.293, -0.223, 0.002], [-0.223, 11.392, -0.365], [0.002, -0.365, 12.036]], "sites_fractional": [["O", 0.7358, 0.114, 0.3577], ["O", 0.041, 0.6315, 0.6998], ["O", 0.5426, 0.711, 0.719], ["O", 0.0284, 0.7762, 0.8554], ["Mg", 0.0915, 0.2396, 0.3215], ["Mg", 0.1335, 0.4452, 0.9601], ["Mg", 0.4226, 0.8844, 0.007], ["Mg", 0.7014, 0.2219, 0.2339], ["O", 0.1527, 0.0722, 0.2797], ["O", 0.7981, 0.1363, 0.6874], ["O", 0.0333, 0.0114, 0.0602], ["Mg", 0.1099, 0.1636, 0.0189], ["P", 0.3427, 0.541, 0.4383], ["O", 0.9445, 0.5241, 0.5018], ["Mg", 0.1054, 0.8979, 0.9581], ["P", 0.8031, 0.1383, 0.8151], ["Mg", 0.6304, 0.1549, 0.4914], ["O", 0.1033, 0.4659, 0.1226], ["O", 0.7507, 0.8014, 0.6796], ["Mg", 0.7537, 0.4762, 0.2204], ["O", 0.8447, 0.6258, 0.3535], ["Mg", 0.8481, 0.3633, 0.4617], ["O", 0.33, 0.827, 0.2587], ["Mg", 0.4757, 0.3628, 0.1125], ["O", 0.0632, 0.6583, 0.381], ["O", 0.2937, 0.522, 0.9576], ["Mg", 0.3864, 0.6217, 0.8215], ["P", 0.2417, 0.7971, 0.1677], ["O", 0.1124, 0.7973, 0.1993], ["O", 0.525, 0.524, 0.873], ["O", 0.0277, 0.4075, 0.2995], ["O", 0.4481, 0.8893, 0.5484], ["O", 0.3426, 0.1899, 0.8304], ["Mg", 0.0309, 0.4681, 0.6343], ["O", 0.448, 0.5394, 0.1051], ["O", 0.6947, 0.7779, 0.4129], ["O", 0.8078, 0.8916, 0.0221], ["O", 0.4147, 0.7077, 0.9824], ["O", 0.111, 0.2858, 0.9177], ["Mg", 0.7897, 0.8735, 0.5217], ["P", 0.4541, 0.1922, 0.2799], ["P", 0.6294, 0.4582, 0.8198], ["O", 0.5055, 0.1, 0.6209], ["P", 0.0291, 0.0315, 0.7628], ["O", 0.6765, 0.7102, 0.0444], ["O", 0.2916, 0.5084, 0.3252], ["O", 0.6911, 0.3098, 0.54], ["O", 0.6777, 0.5742, 0.4855], ["P", 0.6888, 0.8317, 0.0055], ["O", 0.8247, 0.2665, 0.8563], ["P", 0.3012, 0.4245, 0.6369], ["Mg", 0.4669, 0.2304, 0.7225], ["P", 0.2412, 0.0828, 0.3781], ["O", 0.3877, 0.2899, 0.2328], ["O", 0.7438, 0.3638, 0.3287], ["O", 0.8867, 0.0113, 0.4711], ["O", 0.6457, 0.5973, 0.2804], ["O", 0.7246, 0.4687, 0.911], ["P", 0.8647, 0.0818, 0.3691], ["Mg", 0.5554, 0.5725, 0.6083], ["O", 0.9213, 0.0699, 0.8452], ["P", 0.9504, 0.6402, 0.445], ["O", 0.3873, 0.5226, 0.6829], ["Mg", 0.8666, 0.0453, 0.0819], ["O", 0.6443, 0.4062, 0.1078], ["O", 0.0577, 0.5648, 0.8908], ["O", 0.0394, 0.2508, 0.1546], ["O", 0.5989, 0.3272, 0.7846], ["P", 0.0952, 0.6631, 0.8188], ["O", 0.9257, 0.3324, 0.6098], ["O", 0.6543, 0.9827, 0.5341], ["O", 0.2583, 0.8668, 0.0623], ["Mg", 0.7667, 0.3252, 0.6847], ["Mg", 0.6137, 0.5516, 0.0275], ["O", 0.3398, 0.6704, 0.4716], ["O", 0.5237, 0.2349, 0.3854], ["Mg", 0.6055, 0.0972, 0.0154], ["O", 0.9017, 0.0208, 0.2583], ["O", 0.3609, 0.3089, 0.6272], ["O", 0.3696, 0.0876, 0.3176], ["O", 0.9184, 0.7447, 0.5243], ["O", 0.9798, 0.9336, 0.6848], ["Mg", 0.1428, 0.5563, 0.271], ["Mg", 0.9425, 0.1635, 0.5834], ["P", 0.6353, 0.8083, 0.7448], ["Mg", 0.3376, 0.8345, 0.43], ["Mg", 0.7689, 0.3301, 0.0075], ["Mg", 0.1825, 0.2476, 0.7801], ["O", 0.2774, 0.1419, 0.0274], ["O", 0.6633, 0.8157, 0.8701], ["O", 0.2537, 0.4689, 0.5224], ["P", 0.3577, 0.6044, 0.0424], ["Mg", 0.0508, 0.9555, 0.2066], ["O", 0.0662, 0.1373, 0.6949], ["O", 0.8881, 0.408, 0.1279], ["Mg", 0.6067, 0.3952, 0.4275], ["O", 0.4805, 0.2355, 0.9922], ["O", 0.5905, 0.9136, 0.0457], ["O", 0.5743, 0.9268, 0.7206], ["O", 0.4395, 0.0306, 0.9336], ["O", 0.1284, 0.0089, 0.8412], ["Mg", 0.9358, 0.7686, 0.6947], ["P", 0.0103, 0.3813, 0.1722], ["O", 0.7563, 0.172, 0.0848], ["O", 0.5416, 0.1395, 0.1953], ["O", 0.262, 0.6585, 0.1289], ["P", 0.3785, 0.1502, 0.9471], ["O", 0.6757, 0.5077, 0.7115], ["O", 0.214, 0.2009, 0.4351], ["P", 0.7039, 0.649, 0.3857], ["P", 0.5398, 0.9722, 0.6004], ["O", 0.1849, 0.4082, 0.7027], ["O", 0.2279, 0.6917, 0.8137], ["O", 0.4634, 0.4919, 0.464], ["O", 0.2418, 0.9759, 0.4439], ["O", 0.9399, 0.1984, 0.3999], ["O", 0.701, 0.0782, 0.8708]]}, "run_times": ["r²SCAN and HSE06 on the channel in our DFT code, 2 runs (3 to 12 atoms): 22 to 28 s each on 16 vCPUs (AMD EPYC, Intel Xeon).", "melt, quench and vibrations of the glass with PET-MAD, 6 runs (117 atoms): 2,552 to 2,746 s each on 4 vCPUs (AMD EPYC).", "r²SCAN relaxation of the glass in our DFT code, 6 runs (117 atoms): 123 to 1,277 s each on 16 vCPUs (AMD EPYC, Intel Xeon).", "levels of the glass in our DFT code, once with HSE06 and twice with dielectric-dependent PBE0, 6 runs (117 atoms): 252 to 378 s each on 16 vCPUs (AMD EPYC, Intel Xeon).", "melt and quench of the film with PET-MAD, 16 runs (142 atoms): 2,325 to 3,486 s each on 4 vCPUs (AMD EPYC).", "relaxation of the sheet on the film with PET-MAD and D3, 16 runs (178 atoms): 477 to 823 s each on 4 vCPUs (AMD EPYC, Intel Xeon).", "r²SCAN+rVV10 relaxation of the stack in our DFT code, 16 runs (178 atoms): 69 to 253 s each on 16 vCPUs (AMD EPYC, Intel Xeon)."]}